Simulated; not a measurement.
{"formula": "Co2Mn3O8", "space_group": "Pmn2_1", "property": "surface energy and band edges", "of": {"face": "(0 1 0)", "termination": "2 O, with Co2MnO2 at 0.78 Å beneath it as cut"}, "method": {"name": "r²SCAN+U (U = 2.3 eV on Co and 1.7 eV on Mn) on a slab", "program": "dft"}, "notes": ["The cut parts a slightly buckled plane of atoms, and a face that ends in the whole plane can have very different values.", "The cut breaks 11.2 Co–O (1.94 to 2.03 Å) and 11.2 Mn–O (1.92 to 1.93 Å) bonds per nm², for the two new faces together.", "In the slab, the orbitals that have a U started from the crystal's own filling. The free atoms were slightly shaken. The outer ions' other fillings weren't searched, and one may lie lower.", "The slab is bare and stoichiometric. A learned potential (PET-OMat) chose its cut and starting positions, from which r²SCAN+U relaxed it.", "The remaining notes are on the crystal's structure and ground state.", "In our tests on oxides, the gap in r²SCAN with a U missed measured ones by 0.5 eV on average, and was about as often too wide as too narrow.", "r²SCAN+U can choose the wrong magnetic order, or give one to a crystal that really has none."], "caution": "Some of these results are doubtful; see the notes after them.", "values": {"surface_energy_J_per_m2": null, "ionisation_energy_eV": null, "electron_affinity_eV": null}, "structure": {"cell": {"a": 5.745, "b": 4.915, "c": 9.324}, "sites": [["Co", "2a", 0, 0.1712, 0], ["Co", "2a", 0, 0.173, 0.3958], ["Mn", "2a", 0, 0.8235, 0.6826], ["Mn", "4b", 0.2405, 0.6667, 0.1846], ["O", "2a", 0, 0.1582, 0.7901], ["O", "2a", 0, 0.493, 0.5771], ["O", "2a", 0, 0.5411, 0.0706], ["O", "2a", 0, 0.8099, 0.2929], ["O", "4b", 0.2216, 0.016, 0.5657], ["O", "4b", 0.237, 0.655, 0.7881]], "relaxed_in": "r²SCAN+U (U = 2.3 eV on Co and 1.7 eV on Mn)", "starting_structure": "a measured one from the Crystallography Open Database", "slab": {"atoms": 78, "thickness_A": 14.7, "surface_cell": {"a": 5.75, "b": 9.32, "gamma": 90.0}}}, "ground_state": {"method": "r²SCAN+U", "program": "dft", "energy_above_hull_meV_per_atom": 0, "magnetic_order": "ferrimagnetic"}, "notes_on_the_results": {"notes": ["The slab, or the cell that it's set against, may not have kept the crystal's state of spins and orbitals. So its figures are unreliable, and none is given as a value."], "on_the_method": {"known_error": "None applies, since it gives no value."}}, "run_times": {"this_property": ["The learned potential PET-OMat, first guess at the structure, which DFT may not use (26 atoms): 9 s on 4 vCPUs (Intel Xeon).", "The learned potential PET-OMat, screening and relaxations of candidate slabs, 5 runs: from 82 s (at most 96 atoms, 1 face) to 3.5 min (at most 200 atoms, 5 faces) on 16 vCPUs (AMD EPYC), summing to 11 min.", "r²SCAN+U single point, 16 runs (spin-polarised): from 18 s (26 atoms, 75 k-points) to 21 min (78 atoms, 110 k-points, cell with vacuum) on 16 vCPUs, summing to 48 min.", "r²SCAN+U single point, 3 runs (26 atoms, spin-polarised): from 56 s (60 k-points) to 72 s (63 k-points) on 4 vCPUs (AMD EPYC), summing to 3.1 min.", "r²SCAN+U relaxation in a fixed cell, 11 runs (spin-polarised): from 39 s (26 atoms, 63 k-points, 5 steps) to 10 min (130 atoms, 6 k-points, cell with vacuum, 6 steps) on 16 vCPUs (AMD EPYC), summing to 38 min.", "r²SCAN+U single point with band energies, 3 runs (spin-polarised, cell with vacuum): from 4.5 min (78 atoms, 15 k-points, bands at 22 k-points) to 13 min (130 atoms, 16 k-points, bands at 17 k-points) on 16 vCPUs (AMD EPYC), summing to 22 min.", "r²SCAN+U single point with band energies (26 atoms, 32 k-points, bands at 1 k-point, spin-polarised): 38 s on 4 vCPUs (AMD EPYC).", "HSE06 single point with band energies (26 atoms, 32 k-points, bands at 2 k-points, spin-polarised): 6.8 min on 16 vCPUs (Intel Xeon).", "HSE06 single point (52 atoms, 6 k-points, spin-polarised, cell with vacuum): 82 min on 16 vCPUs (AMD EPYC).", "HSE06 single point (78 atoms, 6 k-points, spin-polarised, cell with vacuum): 6.5 h on 32 vCPUs (AMD EPYC).", "HSE06 single point, with its SCF unconverged (52 atoms, 8 k-points, spin-polarised, cell with vacuum): 16 min on 16 vCPUs (AMD EPYC).", "HSE06 single point, unfinished (52 atoms, 8 k-points, spin-polarised, cell with vacuum): 20 h on 16 vCPUs (AMD EPYC).", "Together these used 588 vCPU-hours.", "These runs were for 5 cuts of its faces together."]}}